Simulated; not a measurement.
{"material": "amorphous Si₅₆Al₂₄B₂₀ oxynitride with 49% N", "nominal_atomic_percent": {"Al": 9.88, "B": 8.23, "N": 28.83, "O": 30.01, "Si": 23.05}, "how_its_cells_were_made": "The learned potential PET-MAD-S 1.6 cooled 6 melts of about 99 atoms (starting temperature 4200 to 4500 K) at 120 K/ps, with its pressure corrected to DFT's, to 45% of their starting temperature, and then to 300 K in a few ps. VASP, in r²SCAN+rVV10 without spin, then relaxed each glass's atoms and volume at 0 K. Springs kept the hot anions from pairing. So fast a quench leaves more disorder than a real glass has, and the composition may really crystallise or unmix.", "caution": "Some of these results are doubtful; see the notes after them.", "cell": "Number 4 of 6. One cell's values scatter about the glass's.", "atoms_in_the_cell": {"Al": 10, "B": 9, "N": 29, "O": 31, "Si": 23}, "structure": {"method": "A learned potential's quench, last relaxed in r²SCAN+rVV10 by our DFT code.", "cubic_cell_side_angstrom": 10.945, "positions_angstrom": {"Al": [[6.29, 7.65, 9.03], [0.88, 2.25, 4.62], [0.25, 8.21, 4.61], [8.67, 2.82, 4.75], [0.95, 10.41, 3.31], [9.32, 0.7, 6.32], [4.61, 7.57, 6.87], [2.63, 8.11, 9.07], [5.37, 0.66, 2.48], [7.43, 7.43, 3.93]], "B": [[3.66, 6.25, 9.83], [1.02, 5.26, 4.26], [5.14, 6.02, 2.65], [9.71, 6.44, 3.93], [4.89, 9.64, 4.72], [7.45, 9.69, 2.31], [1.06, 2.56, 10.41], [7.29, 5.34, 10.85], [8.1, 4.12, 2.07]], "N": [[2.28, 6.53, 9.96], [3.8, 0.63, 1.62], [5.92, 10.39, 5.43], [6.47, 9.03, 10.29], [10.52, 2.2, 10.12], [0.14, 6.41, 4.08], [4.48, 8.68, 1.49], [0.1, 10.54, 10.9], [8.33, 0.24, 10.12], [10.41, 9.32, 3.38], [1.33, 1.27, 3.1], [1.59, 3.8, 9.88], [8.67, 1.93, 7.89], [2.83, 7.83, 7.3], [6.78, 10.8, 1.65], [8.06, 10.43, 7.28], [1.86, 1.58, 0.13], [0.71, 4.1, 5.08], [4.2, 5.57, 1.88], [9.02, 4.29, 8.61], [4.29, 8.5, 5.31], [6.8, 5.94, 9.78], [6.31, 3.63, 8.13], [2.17, 9.48, 10.19], [4.48, 7.49, 9.71], [4.16, 4.96, 9.39], [1.92, 9.58, 2.01], [8.46, 9.19, 1.33], [7.75, 4.68, 0.95]], "O": [[5.91, 8.72, 7.61], [9.03, 7.06, 2.85], [2.41, 4.31, 7.36], [7.15, 9.04, 3.43], [1.67, 9.19, 4.83], [1.57, 0.79, 8.62], [1.8, 1.71, 6.0], [10.27, 8.2, 6.09], [5.33, 1.92, 6.36], [8.49, 3.59, 3.15], [1.39, 5.25, 1.16], [8.72, 6.34, 4.96], [5.67, 6.29, 7.53], [10.91, 8.04, 0.94], [10.86, 0.02, 6.8], [8.12, 3.91, 5.99], [3.87, 2.47, 8.58], [6.15, 1.0, 8.68], [7.77, 1.36, 5.29], [2.68, 10.42, 6.79], [7.56, 8.16, 5.81], [2.84, 3.23, 2.01], [0.16, 3.0, 7.55], [10.62, 5.89, 9.94], [4.41, 10.24, 3.57], [6.16, 6.36, 3.38], [5.75, 1.73, 3.77], [0.1, 5.58, 7.32], [2.22, 5.28, 3.61], [8.85, 6.84, 7.85], [10.09, 1.84, 5.03]], "Si": [[5.33, 2.21, 7.94], [9.95, 2.86, 8.65], [9.79, 8.48, 2.07], [9.9, 0.66, 10.53], [1.18, 5.41, 10.5], [2.79, 8.98, 6.04], [6.86, 9.54, 6.56], [9.92, 5.71, 8.48], [7.72, 0.59, 8.52], [2.97, 3.84, 8.81], [7.48, 10.07, 0.24], [2.44, 1.66, 1.8], [1.08, 9.19, 0.61], [1.45, 0.52, 7.0], [2.7, 4.85, 2.13], [8.96, 7.38, 6.31], [3.56, 9.92, 2.06], [1.63, 0.16, 10.1], [7.91, 3.55, 7.53], [4.99, 8.54, 0.0], [0.89, 4.24, 6.75], [5.7, 5.1, 8.69], [6.15, 1.13, 5.2]]}}, "density": {"method": "The volume that VASP's r²SCAN+rVV10 gave after the learned potential's quench.", "known_error": "It was 4% from the measured density (root mean square) in 45 oxide glasses and dense films.", "g_per_cm3": 2.43}, "thermal_conductivity": {"method": "Calculated by the harmonic theory of Allen and Feldman, in r²SCAN+rVV10 without spin, by our plane-wave PAW DFT code. That relaxed the cell's atoms again at its volume, to 0.003 eV/Å, and found its force constants by perturbation theory, at 500 eV and Γ. They were interpolated to 4×4×4 wavevectors, with the long-ranged forces of the Born charges. A mode's diffusivity sums its couplings to the others by the heat flux, and we gave that sum's delta function a Gaussian's standard deviation of 1.7 meV, which is four spacings of the lower half of the modes. The modes have Bose–Einstein statistics, and the structure is frozen at every temperature. Anharmonicity, the long free paths of sound waves, any electrons' heat and a film's interfaces are left out.", "known_error": "It usually reads low, and it failed its check on films. For about 55 bulk oxide glasses at room temperature, it gave a median 0.8 of the measured value, and 0.65 to 1.1 for eight in ten. About a quarter of those were measured as diffusivities, which we multiplied by our own heat capacities. For 19 oxide and nitride films the median was 0.8 too, but that range was 0.5 to 1.6, and it predicted the changes between one laboratory's films no better than assuming none. In–Zn and In–Ga–Zn oxides read 0.45 to 0.75, and no oxide of Hf or Zr could be checked. Other temperatures are nearly unchecked, and the cold values can be much lower still, as Si₃N₄'s was at 100 K.", "at_300_k_w_per_m_k": 0.953, "along_x_y_and_z_at_300_k_w_per_m_k": [0.989, 0.894, 0.976], "by_temperature_w_per_m_k": {"100 K": 0.396, "150 K": 0.6, "200 K": 0.753, "250 K": 0.867, "300 K": 0.953, "400 K": 1.07, "500 K": 1.14, "600 K": 1.19}}, "dielectric_response": {"method": "Perturbation theory in r²SCAN+rVV10 by our DFT code, on a shifted 2×2×2 mesh, with the ions' part from the harmonic modes at Γ. One soft mode can dominate that part in a cell.", "known_error": "These weren't themselves checked against measurements. In 356 oxide cells both constants were a median 2% above those of a method in VASP, whose static constant erred by about 25% against measured oxides. That one was 1.6 to 1.8 times too high for five of nine films with much La or Zr, and only 0.4 to 0.6 of the four highest measured constants, those of Nb₂O₅, SrTa₂O₆, LaLuO₃ and a bismuth borate.", "electronic_dielectric_constant": 2.92, "static_dielectric_constant": 5.54, "mean_born_charges_e": {"Al": 2.7, "B": 2.02, "N": -2.11, "O": -1.8, "Si": 3.12}}, "notes_on_the_results": {"caution": ["In this cell, as last relaxed in r²SCAN+rVV10 by our DFT code, boron has only two neighbours within 2 Å at 3 of 9 sites. The learned potential's fast quench often leaves such atoms, which a real glass needn't have. In r²SCAN+rVV10, cells with them typically have a harmonic mode at 1,800 to 2,100 cm⁻¹, which cells without them lack."]}, "run_times": ["r²SCAN+rVV10 relaxation, perturbation theory with a field and Allen–Feldman sums in our DFT code (102 atoms): 357 s on 16 vCPUs (AMD EPYC)."]}